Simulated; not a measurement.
{"formula": "Na2PtRh2Se6", "space_group": "C2/m", "property": "Bader charges", "method": {"name": "r²SCAN, with Bader's analysis of the density", "program": "our DFT code", "known_error": "In our tests on over 100 crystals, our DFT code's and VASP's mean charges of an element differed by 0.01 e in the median, and by about 0.3 e at most, in perchlorates, where our DFT code's match a calculation with all the electrons."}, "notes": ["Sites are numbered by element in the order of the structure's list, and are given only where an element's atoms differ by 0.05 e or more.", "A Bader charge is not an oxidation state: in a salt it's usually smaller, and in an alloy it also counts how the atoms share the space.", "Our own script averages the atoms' charges, and gives any maximum of the density on a bond between two like atoms of a non-metal or metalloid to those atoms.", "The values leave out spin–orbit coupling."], "values": {"mean_charges_e": {"Na": 0.86, "Pt": 0.21, "Rh": 0.38, "Se": -0.45}, "charges_of_unlike_sites_e": {"Se1": -0.48, "Se2": -0.43}, "mean_basin_volumes_Å3": {"Na": 10.1, "Pt": 17.9, "Rh": 15.7, "Se": 29.2}}, "structure": {"cell": {"a": 6.472, "b": 11.236, "c": 7.099, "beta": 107.47}, "sites": [["Na", "4g", 0, 0.1637, 0], ["Pt", "2c", 0, 0, 0.5], ["Rh", "4h", 0, 0.3322, 0.5], ["Se", "4i", 0.2713, 0, 0.308], ["Se", "8j", 0.229, 0.1677, 0.6883]], "relaxed_in": "r²SCAN", "starting_structure": "a calculated one from the Alexandria database"}, "ground_state": {"method": "r²SCAN", "program": "our DFT code", "energy_above_hull_meV_per_atom": 11, "magnetic_order": "none"}, "notes_on_the_results": {"notes": ["The remaining notes are on the crystal's structure and ground state.", "At its size, the gap in r²SCAN is typically 20 to 40% too narrow, by our tests, and can be under half the real one."]}, "run_times": {"this_property": ["Our DFT code, r²SCAN single point with Bader charges (11 atoms, 160 k-points): 48 s on 4 vCPUs (Intel Xeon)."]}}